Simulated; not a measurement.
{"formula": "SrPt2InGe", "space_group": "P4/nmm", "property": "Bader charges", "method": {"name": "r²SCAN, with Bader's analysis of the density", "program": "our DFT code", "known_error": "In our tests on over 100 crystals, our DFT code's and VASP's mean charges of an element differed by 0.01 e in the median, and by about 0.3 e at most, in perchlorates, where our DFT code's match a calculation with all the electrons."}, "notes": ["Sites are numbered by element in the order of the structure's list, and are given only where an element's atoms differ by 0.05 e or more.", "A Bader charge is not an oxidation state: in a salt it's usually smaller, and in an alloy it also counts how the atoms share the space.", "Our own script averages the atoms' charges, and gives any maximum of the density on a bond between two like atoms of a non-metal or metalloid to those atoms.", "Electrons between the atoms, as in an electride, count as an atom's unless the density has a maximum there.", "The values leave out spin–orbit coupling."], "values": {"mean_charges_e": {"Sr": 1.45, "Pt": -1.13, "In": 0.45, "Ge": 0.36}, "charges_of_unlike_sites_e": {"Pt1": -0.88, "Pt2": -1.38}, "mean_basin_volumes_Å3": {"Sr": 18.1, "Pt": 25.8, "In": 20.3, "Ge": 16.1}}, "structure": {"origin_choice": 2, "cell": {"a": 4.461, "c": 10.667}, "sites": [["Sr", "2c", 0.25, 0.25, 0.2353], ["Pt", "2a", 0.75, 0.25, 0], ["Pt", "2c", 0.25, 0.25, 0.654], ["In", "2b", 0.75, 0.25, 0.5], ["Ge", "2c", 0.25, 0.25, 0.8852]], "relaxed_in": "r²SCAN", "starting_structure": "a calculated one from the Open Quantum Materials Database"}, "ground_state": {"method": "r²SCAN", "program": "our DFT code", "energy_above_hull_meV_per_atom": 0, "magnetic_order": "none"}, "run_times": {"this_property": ["Our DFT code, r²SCAN single point with Bader charges (10 atoms, 432 k-points): 20 s on 4 vCPUs (AMD EPYC)."]}}